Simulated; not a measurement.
{"material": "SrPd2Bi2", "space_group": "P2_1/m (11)", "method": "Plane-wave PAW DFT in our DFT code, on a perfect, fully ordered crystal, which may really be disordered, or stable only at another pressure or temperature. The main method, r²SCAN, relaxed it at 0 K within its space group, and searched its primitive cell for a lower electronic or magnetic state. Its Fermi surface is in r²SCAN, PBEsol, LAK (the meta-GGA of Lebeda, Aschebrock and Kümmel), HSE06 and r²SCAN with spin–orbit coupling, all from that structure and any moments, with no further search. Spin–orbit coupling is left out unless it's named. The interpolated bands were cut into sheets at a row of energies, for a thermal mean at 295 K, and Chambers's formula was summed over the electrons' semiclassical orbits on them, without magnetic breakdown. Except in any section on phonons, the scattering isn't calculated. Every state is assumed to have either the same mean free path λ or the same relaxation time, whose size then cancels from the weak-field Hall coefficient. In HSE06 the sheets are the program's coarser ones, since the run with the usual ones failed. The Hall tensors for assumed scattering in HSE06, at 295 K, and any bands' parts of them, come instead from further runs, in which our own code summed the weak-field limit of Chambers's formula over the sheets' triangles, with no orbits. Those sheets were cut at the usual accuracy, though in HSE06 without the program's optional refinement.", "definitions": "The Hall tensor R is that of E = (R B) × J, and is negative for electrons. Its mean is a third of its trace. The Hall density is 1/|eR|, from that mean, and counts the carriers only for a single round pocket. ρλ is the resistivity times an equal path, and its mean is that of the mean conductivity. The Hall mobility is the size of the mean R over the mean resistivity, so in an anisotropic metal it mixes directions. It's left out where the anisotropy is extreme, or puts it above the mobility for every choice of axes. The ballistic conductance is per area of the named plane. x lies along a, y in the plane of a and b, and z at right angles to both.", "tests": "Our tests, as shares of a Hall tensor's largest component (or of 0.5e-10 m³/C, if that is more), for assumed scattering: in the main method, finer meshes and sheets moved about 4,000 metals' tensors at 0 K by a median 0.3%, about one in 100 by over 10%, and the worst by 56%. Our own sum over the triangles stands in for the orbits where the usual sheets failed, where ρλ differs over tenfold between directions, or where the tensors at 0 and 295 K lie very far apart. In PBEsol, VASP with BoltzTraP2 repeated 131 cells of up to 8 atoms within a median 2.5% for equal paths and 5% for equal times, though a tenth were over about 20% off, and the worst 73%. The finer settings moved the mean transverse magnetoresistance at 100 T nm by a median 0.3% of itself and up to 20%, where it's over 0.001%. HSE06's k-mesh is twice as coarse as the others', and neither it nor the phonons' meshes were tested.", "lab_check": "Our Hall coefficients missed their lab check, which was fixed beforehand for equal paths. In 15 nonmagnetic compounds at room temperature, two of them silicides and none an aluminide, the main method's differed from the measured ones by a median 59%, with one sign wrong, and 5 of 14 elements' signs were wrong too. For equal times the compounds' differed by 57%, with no sign wrong. With the phonons' own scattering they differed by 39%, with no sign wrong, in the 14 that gave a value. Most of the measurements are of films or were read off figures, and three doubtful ones were left out. Other studies of three of our worst misses, which we looked for only afterwards, differ from those used by up to tenfold and lie nearer to ours, so these figures may overstate our errors up to twofold.", "doubts": ["Dispersion may matter to its structure, and was left out, so any weakly bound layers or chains may lie too far apart.", "Some of these results are doubtful; see the notes after them."], "with_the_phonons'_scattering": "Its phonons weren't calculated, so its stability is unchecked too.", "Hall_coefficient_at_295_K_for_assumed_scattering_1e-10_m3_C": {"r²SCAN": {"equal_mean_free_paths": {"xx": 2.57, "xz": -0.826, "yy": 4.26, "zx": -0.216, "zz": -0.409, "mean": 2.14}, "equal_relaxation_times": {"xx": 4.71, "xz": -0.85, "yy": 6.58, "zx": -0.071, "zz": 0.227, "mean": 3.84}}, "PBEsol": {"equal_mean_free_paths": {"xx": 2.5, "xz": -1.02, "yy": 4.16, "zx": -0.288, "zz": -0.863, "mean": 1.94}, "equal_relaxation_times": {"xx": 4.88, "xz": -0.83, "yy": 5.43, "zx": -0.015, "zz": 0.085, "mean": 3.47}}, "LAK": {"equal_mean_free_paths": {"xx": 1.94, "xz": -0.402, "yy": 3.41, "zx": -0.06, "zz": -0.138, "mean": 1.74}, "equal_relaxation_times": {"xx": 4.29, "xz": -0.707, "yy": 6.45, "zx": -0.035, "zz": 0.383, "mean": 3.71}}, "HSE06": {"equal_mean_free_paths": {"xx": 0.796, "xz": 0.004, "yy": 2.76, "zx": 0.04, "zz": -0.025, "mean": 1.18}, "equal_relaxation_times": {"xx": 3.37, "xz": -0.416, "yy": 6.45, "zx": -0.001, "zz": 0.614, "mean": 3.48}}, "r²SCAN with spin–orbit coupling": {"equal_mean_free_paths": {"xx": 4.34, "xz": -0.544, "yy": 3.35, "zx": -0.004, "zz": -1.41, "mean": 2.1}, "equal_relaxation_times": {"xx": 7.92, "xz": -0.624, "yy": 8.85, "zx": 0.141, "zz": -0.829, "mean": 5.31}}}, "its_mean_for_equal_paths": {"sign": "All 5 methods with a value have it positive, though they share that assumption.", "range_across_methods_1e-10_m3_C": 0.96, "as_percent_of_their_mean_size": 53.0}, "from_that_mean": {"r²SCAN": {"sign": "as of holes", "Hall_density_1e22_per_cm3": 2.92, "Hall_density_per_atom": 0.746, "Hall_mobility_for_each_nm_of_path_cm2_V_s": 1.1}, "PBEsol": {"sign": "as of holes", "Hall_density_1e22_per_cm3": 3.23, "Hall_density_per_atom": 0.824, "Hall_mobility_for_each_nm_of_path_cm2_V_s": 1.01}, "LAK": {"sign": "as of holes", "Hall_density_1e22_per_cm3": 3.6, "Hall_density_per_atom": 0.919, "Hall_mobility_for_each_nm_of_path_cm2_V_s": 0.885}, "HSE06": {"sign": "as of holes", "Hall_density_1e22_per_cm3": 5.3, "Hall_density_per_atom": 1.36, "Hall_mobility_for_each_nm_of_path_cm2_V_s": 0.596}, "r²SCAN with spin–orbit coupling": {"sign": "as of holes", "Hall_density_1e22_per_cm3": 2.98, "Hall_density_per_atom": 0.762, "Hall_mobility_for_each_nm_of_path_cm2_V_s": 0.9}}, "by_band_in_r²SCAN_for_equal_paths": {"about": "The bands near the Fermi level, upwards in energy, but for those with next to no part. Two that a screw axis sticks together on a face of the zone count as one.", "bands": [{"percent_of_the_conductivity": 60.4, "part_of_the_mean_Hall_coefficient_1e-10_m3_C": 4.79}, {"percent_of_the_conductivity": 39.6, "part_of_the_mean_Hall_coefficient_1e-10_m3_C": -2.65}]}, "magnetoresistance": {"about": "The rise of the resistivity in a field, in % and to no finer than 0.001, for equal paths. It depends only on the field times the path. A mean is over fields and currents along x, y and z. These values have no lab check.", "transverse_mean": {"r²SCAN": {"100 T nm": 3.3, "1000 T nm": 62.0}, "PBEsol": {"100 T nm": 3.5, "1000 T nm": 63.0}, "LAK": {"100 T nm": 3.5, "1000 T nm": 68.0}, "HSE06": {"100 T nm": 3.7, "1000 T nm": 73.0}, "r²SCAN with spin–orbit coupling": {"100 T nm": 2.2, "1000 T nm": 49.0}}, "longitudinal_mean": {"r²SCAN": {"100 T nm": 1.7, "1000 T nm": 23.0}, "PBEsol": {"100 T nm": 1.9, "1000 T nm": 24.0}, "LAK": {"100 T nm": 1.8, "1000 T nm": 23.0}, "HSE06": {"100 T nm": 1.8, "1000 T nm": 25.0}, "r²SCAN with spin–orbit coupling": {"100 T nm": 1.1, "1000 T nm": 15.0}}, "in_r²SCAN_at_100_T_nm": {"field along x": {"current along x": 1.6, "current along y": 1.7, "current along z": 5.3}, "field along y": {"current along x": 2.3, "current along y": 1.2, "current along z": 5.3}, "field along z": {"current along x": 2.8, "current along y": 2.4, "current along z": 2.3}}}, "Fermi_surface": {"r²SCAN": {"rho_lambda_1e-16_ohm_m2": {"xx": 16.4, "xz": -2.05, "yy": 15.7, "zx": -2.05, "zz": 34.6, "mean": 19.5}, "mean_speed_1e5_m_s": 6.23, "ballistic_conductance_1e15_S_m2": {"(001)": 0.256, "(100)": 0.44, "(010)": 0.44, "(110)": 0.424, "(101)": 0.43, "(011)": 0.427, "(111)": 0.418}}, "PBEsol": {"rho_lambda_1e-16_ohm_m2": {"xx": 16.5, "xz": -2.19, "yy": 15.7, "zx": -2.19, "zz": 32.6, "mean": 19.2}, "mean_speed_1e5_m_s": 5.84, "ballistic_conductance_1e15_S_m2": {"(001)": 0.267, "(100)": 0.441, "(010)": 0.442, "(110)": 0.425, "(101)": 0.435, "(011)": 0.431, "(111)": 0.422}}, "LAK": {"rho_lambda_1e-16_ohm_m2": {"xx": 16.2, "xz": -2.03, "yy": 15.6, "zx": -2.03, "zz": 37.5, "mean": 19.6}, "mean_speed_1e5_m_s": 6.27, "ballistic_conductance_1e15_S_m2": {"(001)": 0.245, "(100)": 0.442, "(010)": 0.441, "(110)": 0.426, "(101)": 0.429, "(011)": 0.426, "(111)": 0.418}}, "HSE06": {"rho_lambda_1e-16_ohm_m2": {"xx": 16.3, "xz": -1.73, "yy": 15.4, "zx": -1.73, "zz": 39.3, "mean": 19.8}, "mean_speed_1e5_m_s": 7.03, "ballistic_conductance_1e15_S_m2": {"(001)": 0.24, "(100)": 0.439, "(010)": 0.444, "(110)": 0.426, "(101)": 0.422, "(011)": 0.425, "(111)": 0.415}}, "r²SCAN with spin–orbit coupling": {"rho_lambda_1e-16_ohm_m2": {"xx": 20.1, "xz": -1.87, "yy": 17.8, "zx": -1.87, "zz": 44.2, "mean": 23.3}, "mean_speed_1e5_m_s": 5.06, "ballistic_conductance_1e15_S_m2": {"(001)": 0.203, "(100)": 0.36, "(010)": 0.378, "(110)": 0.355, "(101)": 0.349, "(011)": 0.367, "(111)": 0.35}}}, "at_0_K": {"Hall_coefficient_1e-10_m3_C": {"r²SCAN": {"equal_mean_free_paths": {"xx": 3.96, "xz": -0.75, "yy": 5.42, "zx": -0.173, "zz": 0.216, "mean": 3.2}, "equal_relaxation_times": {"xx": 5.29, "xz": -0.662, "yy": 7.09, "zx": 0.005, "zz": 0.494, "mean": 4.29}}}, "largest_change_of_a_component_with_finer_meshes_and_sheets_in_r²SCAN": {"equal_mean_free_paths": {"1e-10_m3_C": 0.003, "percent_of_the_largest_component": 0.1}, "equal_relaxation_times": {"1e-10_m3_C": 0.017, "percent_of_the_largest_component": 0.2}}}, "copper_calculated_likewise": {"Hall_coefficient_at_295_K_1e-10_m3_C": {"with_the_phonons'_scattering": {"r²SCAN": -0.399, "PBEsol": -0.389, "RPBE": -0.477}, "equal_mean_free_paths": {"r²SCAN": -0.357, "PBEsol": -0.358, "LAK": -0.35, "HSE06": -0.375}, "equal_relaxation_times": {"r²SCAN": -0.452, "PBEsol": -0.453, "LAK": -0.444, "HSE06": -0.472}}, "transverse_magnetoresistance_at_100_T_nm_percent": {"r²SCAN": 0.027, "PBEsol": 0.027, "LAK": 0.027, "HSE06": 0.028}}, "structure_in_r²SCAN": {"conventional_cell": {"lengths_A": [4.9243, 4.8053, 10.8065], "angles_deg": [90.0, 91.87, 90.0]}, "primitive_vectors_A": [[4.9243, 0.0, 0.0], [0.0, 4.8053, 0.0], [-0.3531, 0.0, 10.8007]], "fractional_sites": [["Sr", 0.2391, 0.25, 0.2375], ["Sr", 0.7609, 0.75, 0.7625], ["Pd", 0.254, 0.25, 0.6287], ["Pd", 0.746, 0.75, 0.3713], ["Pd", 0.8103, 0.25, 0.0005], ["Pd", 0.1897, 0.75, 0.9995], ["Bi", 0.2916, 0.25, 0.8798], ["Bi", 0.7084, 0.75, 0.1202], ["Bi", 0.7485, 0.25, 0.5032], ["Bi", 0.2515, 0.75, 0.4968]]}, "notes_on_the_results": {"doubts": ["In HSE06 the program warned of a possible lower state, with a gap or unpaired spins, though true metals can get that warning too. None was searched for.", "For a field along at least one axis, the Hall coefficient's sign depends on the scattering.", "In r²SCAN its ρλ differs 2.2-fold between directions, so a polycrystal's Hall coefficient can lie far from this mean."]}, "run_times": ["r²SCAN relaxation of the crystal, with a search for lower electronic states, in our DFT code (10 atoms): 208 s on 32 vCPUs (AMD EPYC).", "r²SCAN Fermi sheets at 295 K, with their orbits in a magnetic field, in our DFT code (10 atoms): 202 s on 16 vCPUs (AMD EPYC).", "r²SCAN Fermi sheets at 0 K, with their orbits in a magnetic field, in our DFT code, 2 runs (10 atoms): 101 to 103 s each on 16 vCPUs (AMD EPYC, Intel Xeon).", "PBEsol Fermi sheets at 295 K, with their orbits in a magnetic field, in our DFT code (10 atoms): 213 s on 16 vCPUs (Intel Xeon).", "LAK Fermi sheets at 295 K, with their orbits in a magnetic field, in our DFT code (10 atoms): 539 s on 16 vCPUs (Intel Xeon).", "HSE06 Fermi sheets at 295 K, with their orbits in a magnetic field, in our DFT code, in which at least one calculation stopped for want of memory: 200 s on 16 vCPUs (AMD EPYC).", "HSE06 Fermi sheets at 295 K, with their orbits in a magnetic field, in our DFT code (10 atoms): 57 s on 16 vCPUs (AMD EPYC).", "r²SCAN with spin–orbit coupling Fermi sheets at 295 K, with their orbits in a magnetic field, in our DFT code (10 atoms): 361 s on 16 vCPUs (AMD EPYC 9755).", "HSE06 Fermi sheets at 295 K, for the sum over their triangles, in our DFT code (10 atoms): 122 s on 16 vCPUs (Intel Xeon)."]}